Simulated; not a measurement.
{"formula": "WAlB", "space_group": "Cmcm", "property": "surface energy and work function", "of": {"face": "(1 0 0)", "termination": "WAlB, with WAlB at 1.60 Å beneath it as cut"}, "method": {"name": "r²SCAN on a slab", "program": "dft", "known_error": "In our r²SCAN tests, work functions were 0.2 eV too low on average and up to 0.7 (37 faces of 16 crystals), and five elements' mean surface energies within 21% of measurement; compounds' are untested."}, "notes": ["The surface stress is rough: in our test on one face of a metal, it went from 0.8 to 1.9 N/m with the mesh and the thickness.", "The cut breaks 27.8 W–B (2.36 Å), 18.5 W–Al (2.70 Å), 9.3 Al–Al (2.63 Å) and 9.3 W–W (3.20 Å) bonds per nm², for the two new faces together.", "The slab is bare and stoichiometric. A learned potential (PET-OMat) chose its cut and starting positions, from which r²SCAN relaxed it. A reconstruction may have been missed, and no other thickness was tried.", "The values leave out spin–orbit coupling."], "values": {"surface_energy_J_per_m2": 3.13, "work_function_eV": 4.8, "tensile_surface_stress_averaged_over_directions_N_per_m": 3.0, "outer_atoms_move_out_from_slab_middle_A": {"B": -0.07, "W": -0.16, "Al": 0.19}}, "structure": {"cell": {"a": 3.203, "b": 13.916, "c": 3.105}, "sites": [["W", "4c", 0, 0.0902, 0.25], ["Al", "4c", 0, 0.3001, 0.25], ["B", "4c", 0, 0.4655, 0.25]], "relaxed_in": "r²SCAN", "starting_structure": "a calculated one from the Materials Project", "slab": {"atoms": 42, "thickness_A": 11.2, "surface_cell": {"a": 3.1, "b": 13.92, "gamma": 90.0}}}, "ground_state": {"method": "r²SCAN", "program": "dft", "energy_above_hull_meV_per_atom": 0, "magnetic_order": "none"}, "run_times": {"this_property": ["The learned potential PET-OMat, first guess at the structure, which DFT may not use (6 atoms): 8 s on 4 vCPUs (AMD EPYC).", "The learned potential PET-OMat, screening and relaxations of candidate slabs, 3 runs (at most 112 atoms): from 30 s (1 face) to 3.1 min (14 faces) on 16 vCPUs, summing to 4.5 min.", "r²SCAN relaxation in a fixed cell, 4 runs (cell with vacuum): from 12 s (12 atoms, 144 k-points, 4 steps) to 2.9 min (60 atoms, 36 k-points, 8 steps) on 16 vCPUs (AMD EPYC), summing to 4.4 min.", "r²SCAN single point (12 atoms, 306 k-points, cell with vacuum): 28 s on 4 vCPUs (AMD EPYC).", "r²SCAN single point, 7 runs: from 10 s (6 atoms, 3,060 k-points) to 91 s (60 atoms, 72 k-points, cell with vacuum) on 16 vCPUs, summing to 4.1 min.", "Together these used 3.5 vCPU-hours.", "These runs were for 4 cuts of its faces together."]}}